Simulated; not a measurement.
{"material": "amorphous In₅₉Si₂₇Ga₁₄ oxide", "family": "amorphous oxide semiconductors", "design": {"base": "In", "second": "Ga", "second_percent": 14, "third": "Si", "third_percent": 27, "fourth": null, "fourth_percent": 0}, "nominal_atomic_percent": {"Ga": 5.31, "In": 22.39, "O": 62.05, "Si": 10.25}, "method": "One cell of this glass, which learned potentials quenched from the melt and DFT then relaxed. One cell's values scatter about the glass's. Springs kept the hot anions from pairing. So fast a quench leaves more disorder than a real glass has, and the composition may really crystallise or unmix. VASP then calculated the cells in r²SCAN+rVV10 at one k-point, without spin. A cell counts as relaxed if no force is over 0.15 eV/Å. A learned potential proposes how the ions follow a strain or a field, and directions in which it slides are pinned. That can leave one cell's modulus a fifth too high. The moduli are Voigt's averages, an upper bound. Neighbours are counted within 1.32 times the cation's usual distance to its three nearest anions, and their means are over the cations. The mean bond length averages each kind of bond's median. The formation energy is from the elements' crystals and molecules, whose runs had their own cutoff and k-meshes, with no correction. The electrons' responses are plain r²SCAN's. ε∞ is from our DFT code, by perturbation theory on a 3×3×3 mesh, with the cells as VASP had relaxed them. The ions' part of κ is VASP's, with Born charges from a finite field at one k-point. The spectrum is VASP's, of independent electrons on a 3×3×3 mesh, with the empty bands raised by HSE06's shift. Tauc's line is fitted where α is 30,000 to 200,000 per cm, and no gap is given where it ends well below the cells' lowest transitions. The index is at 633 nm, from our DFT code's ε∞, with that spectrum's dispersion.", "check_against_measurements": {"summary": "Against measurements on dense films and bulk glasses of oxides and oxynitrides, this method's mean error, and its root-mean-square error in a change, were: density 1% low and 5% (45 cases); Young's modulus 18% low and 21% (29 cases); index 1% high and 3% (34 cases); dielectric constant κ 3% low and 37% (76 cases); Tauc gap 13% low and 23% (31 cases, and 1 with no value). Over amorphous materials of all sorts, they were 1% high and 2% for 50 bond lengths, and 1% high and 13% for 53 coordination numbers. No formation energy or thermal conductivity was compared. Those cases had ε∞ from VASP's finite field at one k-point, so the index and κ with our DFT code's ε∞ haven't been compared with measurements.", "properties": {"density": {"bar": "met", "least_change_taken_as_resolved": "12%"}, "Young's modulus": {"bar": "missed, with an error in a change of 21% (23% among films), against a bar of 11% and 64% for predicting no change", "least_change_taken_as_resolved": "26%"}, "refractive index": {"bar": "missed, with an error in a change of 4.1% among films, against a bar of 3.5% and 19% for predicting no change", "least_change_taken_as_resolved": "7%"}, "dielectric constant κ": {"bar": "missed, with an error in a change of 37% (45% among films), against a bar of 15% and 90% for predicting no change", "least_change_taken_as_resolved": "57%"}, "mean bond length": {"bar": "missed, with an error in a change of 2.7% among films, against a bar of 2% and 22% for predicting no change", "least_change_taken_as_resolved": "4%"}, "mean coordination number": {"bar": "missed, with an error in a change of 13% (15% among films), against a bar of 10% and 69% for predicting no change", "least_change_taken_as_resolved": "17%"}}}, "atoms_in_the_cell": {"Ga": 6, "In": 22, "O": 62, "Si": 10}, "density_g_per_cm3": 5.358, "youngs_modulus_gpa": 94.882, "mean_coordination": 5.026, "mean_bond_length_angstrom": 2.007, "formation_energy_ev_per_atom": -2.172, "static_dielectric_constant": 10.651, "refractive_index": 1.905, "bulk_modulus_gpa": 83.593, "shear_modulus_gpa": 36.192, "electronic_dielectric_constant": 3.516, "hse06_gap_between_levels_at_gamma_ev": 3.116, "failures": [], "structure_from_the_learned_potential": {"cubic_cell_side_angstrom": 10.955, "positions_angstrom": {"Ga": [[8.223, 8.106, 7.578], [0.637, 2.995, 2.18], [3.737, 5.225, 0.741], [0.542, 10.603, 4.638], [8.012, 3.436, 6.041], [10.162, 8.69, 2.309]], "In": [[6.288, 1.136, 7.02], [8.391, 2.222, 9.521], [0.473, 3.157, 9.189], [1.239, 5.961, 3.457], [5.192, 4.177, 8.971], [1.417, 0.21, 1.841], [5.431, 6.993, 6.187], [8.973, 6.766, 4.768], [10.45, 10.28, 9.838], [2.281, 6.634, 8.94], [8.913, 0.733, 1.449], [1.415, 2.868, 5.521], [10.456, 5.511, 7.113], [7.062, 9.432, 4.111], [6.061, 5.874, 2.99], [4.194, 8.487, 2.657], [5.604, 7.275, 10.184], [4.479, 9.625, 8.163], [8.635, 4.527, 1.7], [3.463, 1.682, 10.946], [0.248, 6.003, 0.392], [3.605, 0.822, 5.085]], "O": [[5.86, 7.918, 8.147], [2.126, 5.419, 1.489], [5.764, 1.456, 1.17], [9.188, 4.163, 9.224], [10.019, 0.222, 5.406], [1.776, 2.162, 1.014], [6.252, 10.733, 8.714], [1.104, 3.863, 3.725], [6.514, 9.008, 10.754], [8.55, 5.137, 6.238], [8.05, 5.583, 3.337], [4.973, 1.36, 3.686], [1.269, 9.118, 5.741], [2.715, 7.261, 4.154], [3.97, 5.765, 9.836], [9.834, 9.809, 0.87], [3.526, 3.214, 5.4], [8.058, 2.614, 0.888], [9.023, 6.629, 8.474], [8.799, 8.437, 3.515], [1.094, 7.725, 10.377], [10.899, 6.113, 5.09], [1.675, 1.064, 4.294], [3.353, 9.703, 4.311], [6.813, 5.584, 9.597], [4.499, 3.534, 0.355], [4.793, 5.067, 7.104], [6.471, 4.263, 1.659], [5.68, 7.779, 3.966], [6.453, 2.893, 10.009], [5.705, 10.026, 2.521], [8.707, 2.41, 4.708], [10.358, 1.474, 9.726], [10.825, 6.984, 2.194], [7.372, 7.805, 5.943], [0.366, 3.63, 7.111], [8.24, 0.183, 3.283], [2.32, 1.35, 6.885], [6.169, 3.133, 5.768], [3.387, 8.515, 9.647], [7.427, 0.041, 5.575], [8.949, 6.024, 0.133], [0.511, 9.632, 8.201], [3.619, 8.118, 6.537], [2.534, 2.748, 9.206], [4.725, 10.842, 6.511], [3.586, 0.264, 1.599], [9.814, 8.261, 6.531], [2.737, 8.532, 1.317], [10.648, 1.401, 2.368], [4.682, 2.408, 7.883], [1.026, 7.09, 7.399], [4.934, 6.61, 1.325], [0.612, 9.679, 3.075], [5.072, 5.324, 4.705], [1.48, 10.304, 10.824], [8.037, 0.313, 10.504], [8.518, 9.371, 8.904], [7.959, 2.238, 7.498], [3.55, 0.428, 9.179], [0.833, 5.184, 9.473], [10.573, 4.148, 1.221]], "Si": [[0.346, 8.554, 7.061], [8.461, 5.578, 9.597], [3.238, 1.682, 8.163], [2.212, 8.844, 10.814], [6.289, 2.949, 0.703], [2.753, 8.493, 5.202], [7.262, 10.034, 9.768], [5.037, 0.546, 2.331], [8.657, 0.802, 4.75], [4.842, 4.068, 5.739]]}}, "structure_relaxed_by_dft": {"cubic_cell_side_angstrom": 10.933, "positions_angstrom": {"Ga": [[8.19, 8.098, 7.565], [0.634, 2.982, 2.172], [3.735, 5.21, 0.744], [0.537, 10.584, 4.633], [8.002, 3.431, 6.027], [10.124, 8.663, 2.297]], "In": [[6.284, 1.128, 7.011], [8.381, 2.218, 9.501], [0.482, 3.154, 9.196], [1.229, 5.943, 3.456], [5.17, 4.161, 8.95], [1.412, 0.186, 1.837], [5.415, 6.973, 6.172], [8.96, 6.756, 4.767], [10.438, 10.268, 9.798], [2.283, 6.634, 8.908], [8.899, 0.735, 1.449], [1.384, 2.844, 5.51], [10.441, 5.496, 7.116], [7.043, 9.415, 4.122], [6.056, 5.875, 2.982], [4.178, 8.464, 2.649], [5.58, 7.261, 10.163], [4.47, 9.603, 8.141], [8.627, 4.526, 1.703], [3.45, 1.669, 10.919], [0.251, 5.997, 0.385], [3.603, 0.823, 5.065]], "O": [[5.861, 7.9, 8.127], [2.118, 5.417, 1.49], [5.77, 1.451, 1.173], [9.171, 4.164, 9.208], [10.013, 0.243, 5.437], [1.757, 2.149, 0.987], [6.239, 10.703, 8.7], [1.095, 3.854, 3.72], [6.526, 8.97, 10.74], [8.527, 5.14, 6.247], [8.035, 5.548, 3.358], [4.985, 1.364, 3.683], [1.267, 9.103, 5.726], [2.709, 7.237, 4.15], [3.959, 5.751, 9.817], [9.836, 9.795, 0.853], [3.499, 3.203, 5.388], [8.043, 2.62, 0.892], [9.009, 6.632, 8.464], [8.751, 8.405, 3.492], [1.086, 7.724, 10.349], [10.886, 6.099, 5.095], [1.676, 1.062, 4.26], [3.345, 9.684, 4.298], [6.789, 5.573, 9.568], [4.493, 3.516, 0.348], [4.767, 5.053, 7.09], [6.449, 4.284, 1.632], [5.654, 7.758, 3.968], [6.441, 2.88, 9.977], [5.699, 9.997, 2.518], [8.698, 2.416, 4.679], [10.346, 1.471, 9.707], [10.786, 6.949, 2.197], [7.346, 7.804, 5.92], [0.36, 3.609, 7.111], [8.243, 0.168, 3.286], [2.298, 1.326, 6.865], [6.153, 3.117, 5.769], [3.399, 8.492, 9.648], [7.422, 0.041, 5.575], [8.924, 6.026, 0.144], [0.534, 9.629, 8.174], [3.602, 8.098, 6.539], [2.536, 2.743, 9.181], [4.726, 10.807, 6.483], [3.583, 0.271, 1.602], [9.787, 8.266, 6.508], [2.698, 8.554, 1.336], [10.624, 1.385, 2.38], [4.672, 2.39, 7.855], [1.021, 7.083, 7.38], [4.911, 6.625, 1.321], [0.592, 9.641, 3.078], [5.067, 5.304, 4.69], [1.489, 10.312, 10.776], [8.016, 0.322, 10.495], [8.517, 9.368, 8.89], [7.978, 2.214, 7.476], [3.541, 0.412, 9.153], [0.848, 5.181, 9.444], [10.555, 4.131, 1.186]], "Si": [[0.343, 8.546, 7.038], [8.438, 5.579, 9.583], [3.226, 1.667, 8.136], [2.206, 8.844, 10.789], [6.28, 2.946, 0.698], [2.744, 8.475, 5.194], [7.255, 10.016, 9.758], [5.039, 0.544, 2.327], [8.653, 0.805, 4.75], [4.822, 4.052, 5.724]]}}, "run_times": ["r²SCAN response to a field in our DFT code, 4 runs (100 to 103 atoms): 27 to 29 s each on one H100."]}